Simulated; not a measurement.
{"formula": "TiCrGaC", "space_group": "P6_3mc", "property": "magnetic ground state among collinear orders", "method": {"name": "r²SCAN", "program": "dft", "known_error": "On metals of V to Ni other than oxides and halides in our tests, it told rightly whether a magnet has a net moment or is an antiferromagnet in 82 of 96, made strong magnets' net moments 14% too large on average, and gave moments to 13 of 22 that have no magnetic order. Its competing phases and elements may have used any of our builds. Put on one zero, their energies agreed within 0.13 meV per atom in nine of ten, but about one magnetic run in fifty ended in another state."}, "notes": ["The moments are spins alone, and a site's is that within a sphere whose radius is about 0.4 of its atom's shortest bond.", "r²SCAN puts the magnetic metals Cr, Fe and Co too low in energy beside many of their compounds, so one that has been made can seem unstable, most of all where that element is among its competing phases.", "Plain r²SCAN's moments in the antiferromagnetic metals that we tested were about right where the measured ones are large, but 1 to 2 μB too high where those are about 2 μB or less. Plain r²SCAN also gives moments, small or large, to many metals that have no magnetic order."], "caution": "Some of these results are doubtful; see the notes after them.", "structure": {"cell": {"a": 2.987, "c": 12.886}, "sites": [["Ti", "2b", "1/3", "2/3", 0], ["Cr", "2b", "1/3", "2/3", 0.3287], ["Ga", "2b", "1/3", "2/3", 0.6701], ["C", "2a", 0, 0, 0.4081]], "relaxed_in": "r²SCAN", "starting_structure": "a calculated one from the Open Quantum Materials Database"}, "values": {"magnetic_order": "antiferromagnetic", "kind_of_order_is_decided_in_this_method": true, "net_moment_μB_per_formula_unit": 0.0, "site_moments_μB": {"Cr": [1.49, -1.49], "C": [0.04, -0.04]}, "list_of_orders": [{"order": "the ground state's order (spins opposed in 2/3 of the Cr–Cr pairs at 3.00 Å, 1/3 at 5.20 Å and 1/3 at 6.67 Å)", "energy_meV_per_magnetic_atom": -0.2}, {"order": "parallel spins", "energy_meV_per_magnetic_atom": 0}, {"order": "spins opposed in none of the Cr–Cr pairs at 3.00 Å, none at 5.20 Å and half at 6.67 Å", "energy_meV_per_magnetic_atom": 4.8}, {"order": "spins opposed in 2/3 of the Cr–Cr pairs at 3.00 Å, 2/3 at 5.20 Å and 2/3 at 6.67 Å", "energy_meV_per_magnetic_atom": 5.7}]}, "ground_state": {"method": "r²SCAN", "program": "dft", "energy_above_hull_meV_per_atom": 80}, "notes_on_the_results": {"notes": ["By their coarse meshes of k-points, the list's energies can be several meV off.", "Spins are opposed in 2/3 of the Cr–Cr pairs at 2.99 Å. The spins form (110) layers 1.5 Å apart, two up and two down.", "This is the lowest state found from 14 collinear starts. The list's distances and energies, per Cr, are from rougher runs with fewer k-points, on the structure relaxed from parallel spins. With the two compared states relaxed and with the full k-points, this state lies 16.9 meV per Cr below parallel spins. The list leaves out further states, from +9.8 up.", "By our own fit to the orders' energies, the couplings compete. So a non-collinear order, which this search leaves out, is likely to be lower.", "In its magnetic order, a distortion strains the crystal by up to 0.2% and shifts atoms by up to 0.01 Å, which is averaged out in the structure that is given."]}}